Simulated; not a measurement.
{"formula": "AsI3", "space_group": "R-3", "property": "the gap and the moments in a hybrid functional", "method": {"name": "a hybrid functional, starting from the crystal as relaxed in r²SCAN+rVV10", "program": "dft", "settings": {"hybrid": "r2SCAN0"}, "run_in": "r²SCAN0", "as_run": ["The DFT code calculated the crystal as relaxed in r²SCAN+rVV10, with no atom moved, in r²SCAN0, which has 25% exact exchange at every range, with the rest of exchange and correlation from r²SCAN."], "in_general": "Bands and any moments are made self-consistent in the hybrid from the ground state's magnetic order, with atoms held and without spin–orbit coupling. The less a crystal screens, the more exact exchange it needs. In our tests against 125 nonmagnetic solids' measured gaps, HSE06 was mostly nearer where PBE0 gave under 5 eV, which averaged 0.5 too wide. PBE0 was nearer above. Beyond 6.5 eV both fell short. The DFT code gives the levels and the moments, and our own scripts find the band edges among them.", "caveats": ["Spin–orbit coupling, which is left out, may narrow this gap. In our tests on 207 iodides, pooled over methods from PBE and r²SCAN to hybrids and G₀W₀, it took 0.2 eV off the gap in the median, and up to 0.5."]}, "notes": ["The DFT code calculated the crystal as relaxed in r²SCAN+rVV10, with no atom moved, in r²SCAN0, which has 25% exact exchange at every range, with the rest of exchange and correlation from r²SCAN."], "structure": {"cell": {"a": 7.156, "c": 20.419}, "sites": [["As", "6c", 0, 0, 0.1824], ["I", "18f", 0.0055, 0.3251, 0.7495]], "relaxed_in": "r²SCAN+rVV10", "starting_structure": "a measured one from the Crystallography Open Database"}, "values": {"band_gap_by_r²SCAN0_in_eV": 3.6}, "notes_on_the_results": {"notes": ["Band gap (r²SCAN0): 3.60 eV, indirect, from a point near k = (0.19, −0.11, 0.67) to a point near k = (0.24, −0.1, 0.24). At their nearest, the two edges' k-points lie 0.14 Å⁻¹ apart. The least direct gap is 3.67 eV, at a point near k = (0.26, −0.11, 0.33). Spin–orbit coupling, which is left out, may narrow this gap. In our tests on 207 iodides, pooled over methods from PBE and r²SCAN to hybrids and G₀W₀, it took 0.2 eV off the gap in the median, and up to 0.5. r²SCAN+rVV10's own gap is 2.33 eV, and its least direct gap is 2.38 eV. Here k is in the reciprocal axes of the conventional cell."]}, "run_times": {"this_calculation": ["r²SCAN0 single point with band energies (8 atoms, 50 k-points, bands at 5 k-points): 61 s on 16 vCPUs (AMD EPYC)."]}}